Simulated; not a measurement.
{"subject": "Diffusion of one Co adatom at an A step (with a square microfacet) of Au(111)", "series": ["Adatoms at an A step (with a square microfacet) of Au(111), in which the adatom changes", "Co adatoms at an A step (with a square microfacet) of metals' close-packed faces, in which the substrate's metal changes"], "substrate": "The cell has Au₈₀ and one adatom, in 11.60 × 11.96 Å at 90°, and is 24.9 Å high. It was cut from the fcc crystal (a = 4.101 Å in r²SCAN+rVV10), with close-packed rows along x, and its lowest 40 atoms are held. The slab is the vicinal (3 2 2) face, whose straight steps have no kinks and lie only four or five rows apart. The clean slab was relaxed in each semilocal method, also from one random shake, which found nothing lower by over 0.02 eV. No other reconstruction was tried, whatever the real face does.", "method": {"r²SCAN+rVV10": "Plane-wave PAW in the DFT code, with a cutoff of 510 eV (the middle of a smooth one), 3 × 3 k-points centred on Γ, Gaussian smearing of 0.15 eV extrapolated to zero, and a dipole correction. Spin is collinear, with a free moment. Each site and saddle is converged to 0.03 eV/Å on DFT's own forces, and each saddle's DFT curvature along its path is negative or nearly zero, unless a doubt says otherwise. Forces had an SCF tolerance of 1e-6 eV an atom, which is looser than the default. Each energy had the default, and the program's search for lower electronic states.", "PBEsol": "Converged in the same way at its own lattice constant (-0.4%), with a cutoff of 420 eV. Its points began at r²SCAN+rVV10's, and it had no search of its own for other sites or paths.", "RPBE": "Converged in the same way at its own lattice constant (+2.4%), with a cutoff of 420 eV. Its points began at r²SCAN+rVV10's, and it had no search of its own for other sites or paths.", "search": "The learned potential PET-OMat-S v1.0.0, corrected to this case's 42 r²SCAN+rVV10 points, proposed the structures. From 18 unlike places it found 7 sites and traced 8 paths between sites, and 3 exchanges with one surface atom, of which DFT followed the lowest if it came within about 0.6 eV of the hops. Every energy here is DFT's, but which sites a saddle joins, and the stability of each point in other directions, rest on that corrected potential.", "left_out": "The energies have no zero-point or thermal part, and no spin–orbit coupling. The cell is neutral, and the surface has no defects but those named."}, "known_errors": ["Against 5 measured barriers along steps, r²SCAN+rVV10's median error is 35% (0.27 eV), and against 10 measured Ehrlich–Schwoebel barriers it is 0.15 eV (120% of their mean size), with 0.68 eV the worst. PBEsol's are 39% and 136%, and RPBE's 30% and 98%. Always guessing the median measured value would err by 18% and 0.05 eV (44%), so both miss our marks. It was noticed afterwards that one measured descent probably counts from a trap at the step's brink. Counted so, r²SCAN+rVV10's median error falls to 0.10 eV (85%), which still misses. Real steps have kinks, at which descent can be easier. On flat faces, mostly of metals, r²SCAN+rVV10's barriers have a median error of 26% against 87 measurements, which misses our mark of 20%.", "Against 26 measured adsorption energies of metal atoms, nearly all on metals, r²SCAN+rVV10's median error is 26% (0.53 eV; always guessing the measured median gives 15%), and it binds too strongly in 21. That misses our mark of 10%.", "A harder search from other starts, begun on another potential, was made for 7 random cases of this sort (1 slower one had not ended, and may do worse). It changed none of 27 barriers by over 0.03 eV, and 1 more had a value in only one of the searches. Rearranged structures are only met by chance, and it met one over 0.1 eV below the usual search's lowest in none of those cases.", "In 4 random cases at steps, one more layer with a finer k-mesh and more vacuum changed barriers by a mean of 0.02 eV (4% of their mean size) and at most 0.05 eV, and adsorption energies by a mean of 0.01 eV (1% or less of their mean size) and at most 0.01 eV. It changed one case's Ehrlich–Schwoebel barriers by more, from +0.09 to -0.06 eV by a hop, and from -0.07 to -0.16 by exchange. Wider terraces weren't tried. "], "meanings": "An adsorption energy is from the clean slab and the free atom, and is negative where the atom binds. The terrace's hop runs along the step, between the first and second rows behind the edge's own, though here its highest saddle lies between the second and the third in r²SCAN+rVV10, PBEsol and RPBE. A barrier for descending counts from the lowest site at the brink, or from the terrace's if the brink has none. An Ehrlich–Schwoebel barrier is the descent's saddle less that of the terrace's hop. In an exchange the adatom takes the place of an atom of the edge, and pushes it out to the step's foot. Exchange on the terrace and along the foot isn't covered, though on some (100) faces it is the terrace's easier move.", "energies_eV": {"barrier for hopping on the terrace": {"r²SCAN+rVV10": 0.098, "PBEsol": 0.11, "RPBE": 0.114}, "barrier for hopping along the step's foot": {"r²SCAN+rVV10": 0.615, "PBEsol": 0.713, "RPBE": 0.572}, "barrier for descending by a hop": {"r²SCAN+rVV10": 0.439, "PBEsol": 0.526, "RPBE": 0.375}, "Ehrlich–Schwoebel barrier, by a hop": {"r²SCAN+rVV10": 0.286, "PBEsol": 0.326, "RPBE": 0.218}, "barrier for descending by exchange": {"r²SCAN+rVV10": 0.08, "PBEsol": 0.087, "RPBE": 0.028}, "Ehrlich–Schwoebel barrier, by exchange": {"r²SCAN+rVV10": -0.073, "PBEsol": -0.113, "RPBE": -0.128}, "energy at the step's foot, from the terrace": {"r²SCAN+rVV10": -0.906, "PBEsol": -0.973, "RPBE": -0.716}, "adsorption energy at the step's foot": {"r²SCAN+rVV10": -3.957, "PBEsol": -4.185, "RPBE": -3.031}}, "agreement_between_methods": ["The barrier for hopping along the step's foot spans 0.141 eV among these 3 methods, or 22% of their mean size.", "The adsorption energy at the step's foot spans 1.154 eV among these 3 methods, or 31% of their mean size.", "Of descent by a hop and descent by exchange, descent by exchange is lower in r²SCAN+rVV10, PBEsol and RPBE.", "They agree on the sign of each energy that more than one of them gives."], "rates_per_second": {"about": "At 25, 100, 250 and 400 °C, for crossing one copy of that saddle from the site that its barrier counts from, by transition-state theory with no tunnelling or recrossing. Every method takes r²SCAN+rVV10's prefactors, which treat the adatom alone, on a held slab, as a quantum harmonic oscillator. The prefactors haven't been checked against measurements, and an error of 0.1 eV in a barrier changes a rate 49-fold at 25 °C and 5.6-fold at 400 °C.", "hopping on the terrace": {"prefactor": "1.7e12, 1.7e12, 1.7e12, 1.7e12 (from vibrations of 1.8, 4.6 and 5.9 THz at the site, and 4.8 and 5.8 THz across the saddle)", "note": "The barrier is under 3 kT from 250 °C in r²SCAN+rVV10, PBEsol and RPBE. The motion is then no longer by separate hops, and the rate is only a scale.", "r²SCAN+rVV10": "3.7e10, 8.0e10, 1.9e11, 3.1e11", "PBEsol": "2.3e10, 5.5e10, 1.5e11, 2.5e11", "RPBE": "2.0e10, 4.9e10, 1.3e11, 2.4e11", "fastest_over_slowest": "1.9, 1.6, 1.4, 1.3"}, "hopping along the step's foot": {"prefactor": "4.7e12, 4.7e12, 4.7e12, 4.6e12 (from vibrations of 4.2, 4.5 and 5.3 THz at the site, and 3.6 and 6.0 THz across the saddle)", "r²SCAN+rVV10": "1.9e2, 2.3e4, 5.5e6, 1.2e8", "PBEsol": "4.2e0, 1.1e3, 6.3e5, 2.1e7", "RPBE": "1.0e3, 8.8e4, 1.4e7, 2.4e8", "fastest_over_slowest": "2.4e2, 80, 23, 11"}, "descending by a hop": {"prefactor": "3.1e12, 3.1e12, 3.1e12, 3.1e12 (from vibrations of 3.6, 3.9 and 5.9 THz at the site, and 4.7 and 5.7 THz across the saddle)", "r²SCAN+rVV10": "1.2e5, 3.6e6, 1.8e8, 1.6e9", "PBEsol": "4.0e3, 2.4e5, 2.6e7, 3.5e8", "RPBE": "1.4e6, 2.6e7, 7.5e8, 4.8e9", "fastest_over_slowest": "3.6e2, 1.1e2, 28, 14"}, "descending by exchange": {"prefactor": "1.7e12, 1.7e12, 1.7e12, 1.7e12 (assumed to be that for hopping on the terrace, so these rates may be tenfold off or more)", "note": "The barrier is under 3 kT from 25 °C in RPBE, and from 100 °C in r²SCAN+rVV10 and PBEsol. The motion is then no longer by separate hops, and the rate is only a scale.", "r²SCAN+rVV10": "7.5e10, 1.4e11, 2.9e11, 4.2e11", "PBEsol": "5.7e10, 1.1e11, 2.4e11, 3.8e11", "RPBE": "5.7e11, 7.1e11, 9.1e11, 1.0e12", "fastest_over_slowest": "9.9, 6.3, 3.7, 2.8"}}, "sites_and_saddles_in_r²SCAN+rVV10": {"terrace site": {"nearest_neighbours_A": "2 Au at 2.47, 1 Au at 2.73, 1 Au at 2.84", "distance_beyond_the_edge's_row_A": -4.91, "height_over_the_edge's_row_A": 1.92, "most_displaced_atom_of_the_slab": "Au, by 0.23 Å", "adatom's_Bader_charge_e": 0.53, "adatom's_Hirshfeld_moment_muB": 2.18, "cell's_moment_muB": 2.18, "change_in_the_work_function_eV": -0.38, "atoms_around_the_adatom_A": "Co 0.00 0.00 0.00; Au -1.62 -0.47 -1.81; Au 1.62 -0.47 -1.81; Au 0.00 1.89 -1.97; Au 0.00 -2.66 -1.01; Au -2.93 1.96 -2.14; Au 2.93 1.96 -2.14"}, "saddle on the terrace": {"energy_over_the_terrace_site_eV": 0.098, "nearest_neighbours_A": "2 Au at 2.46, 1 Au at 2.81, 1 Au at 2.87", "distance_beyond_the_edge's_row_A": 5.83, "height_over_the_edge's_row_A": -0.48, "most_displaced_atom_of_the_slab": "Au, by 0.32 Å", "adatom's_Bader_charge_e": 0.52, "adatom's_Hirshfeld_moment_muB": 2.18, "cell's_moment_muB": 2.23, "change_in_the_work_function_eV": -0.35, "adatom's_rough_share_of_the_motion_along_the_path": 0.94, "atoms_around_the_adatom_A": "Co 0.00 0.00 0.00; Au 0.82 1.06 -2.06; Au -0.89 -1.69 -1.56; Au 2.05 -1.40 -1.34; Au -2.11 0.86 -1.75; Au 0.68 -3.88 -0.95; Au -0.76 3.34 -2.32"}, "site at the brink": {"energy_over_the_terrace_site_eV": -0.055, "nearest_neighbours_A": "1 Au at 2.48, 2 Au at 2.51", "distance_beyond_the_edge's_row_A": -1.33, "height_over_the_edge's_row_A": 1.88, "most_displaced_atom_of_the_slab": "Au, by 0.25 Å", "adatom's_Bader_charge_e": 0.5, "adatom's_Hirshfeld_moment_muB": 2.17, "cell's_moment_muB": 2.18, "change_in_the_work_function_eV": -0.46, "atoms_around_the_adatom_A": "Co 0.00 0.00 0.00; Au 0.00 -1.93 -1.57; Au -1.52 0.73 -1.86; Au 1.52 0.73 -1.86; Au 2.89 -1.70 -1.55; Au -2.89 -1.70 -1.55; Au 0.00 3.04 -2.38"}, "saddle of the descent by a hop": {"energy_over_the_terrace_site_eV": 0.385, "nearest_neighbours_A": "2 Au at 2.45", "distance_beyond_the_edge's_row_A": 1.11, "height_over_the_edge's_row_A": 1.58, "most_displaced_atom_of_the_slab": "Au, by 0.16 Å", "adatom's_Bader_charge_e": 0.45, "adatom's_Hirshfeld_moment_muB": 2.31, "cell's_moment_muB": 2.33, "change_in_the_work_function_eV": -0.47, "adatom's_rough_share_of_the_motion_along_the_path": 0.96, "atoms_around_the_adatom_A": "Co 0.00 0.00 0.00; Au -1.59 0.72 -1.72; Au 1.59 0.72 -1.72; Au 0.00 3.10 -2.08; Au -1.44 -1.68 -3.39; Au 1.44 -1.68 -3.39; Au 0.00 0.74 -4.10"}, "saddle of the descent by exchange": {"energy_over_the_terrace_site_eV": 0.025, "nearest_neighbours_A": "1 Au at 2.44, 1 Au at 2.46, 1 Au at 2.65, 1 Au at 2.72", "distance_beyond_the_edge's_row_A": -0.69, "height_over_the_edge's_row_A": 1.41, "most_displaced_atom_of_the_slab": "Au, by 1.02 Å, with its neighbours 1 Co at 2.44, 1 Au at 2.67, 1 Au at 2.70, 1 Au at 2.75 Å", "adatom's_Bader_charge_e": 0.53, "adatom's_Hirshfeld_moment_muB": 2.2, "cell's_moment_muB": 2.28, "change_in_the_work_function_eV": -0.25, "adatom's_rough_share_of_the_motion_along_the_path": 0.32, "atoms_around_the_adatom_A": "Co 0.00 0.00 0.00; Au -1.17 -1.81 -1.16; Au 0.96 1.59 -1.61; Au 2.21 -0.92 -1.15; Au -1.95 1.23 -1.45; Au 0.75 -1.04 -3.51; Au -3.74 -1.00 -1.16"}, "site at the step's foot": {"energy_over_the_terrace_site_eV": -0.906, "nearest_neighbours_A": "2 Au at 2.54, 2 Au at 2.62, 1 Au at 2.81", "distance_beyond_the_edge's_row_A": 2.23, "height_over_the_edge's_row_A": -0.25, "most_displaced_atom_of_the_slab": "Au, by 0.21 Å", "adatom's_Bader_charge_e": 0.57, "adatom's_Hirshfeld_moment_muB": 2.15, "cell's_moment_muB": 2.18, "change_in_the_work_function_eV": -0.13, "atoms_around_the_adatom_A": "Co 0.00 0.00 0.00; Au -1.58 -0.24 -1.97; Au 1.58 -0.24 -1.97; Au -1.46 2.17 -0.11; Au 1.46 2.17 -0.11; Au 0.00 -2.51 -1.26; Au 0.00 2.19 -2.55; Au 2.92 -2.65 -1.43; Au -2.92 -2.65 -1.43"}, "saddle along the step's foot": {"energy_over_the_terrace_site_eV": -0.291, "nearest_neighbours_A": "1 Au at 2.44, 2 Au at 2.70, 1 Au at 2.72", "distance_beyond_the_edge's_row_A": 3.06, "height_over_the_edge's_row_A": -0.25, "most_displaced_atom_of_the_slab": "Au, by 0.39 Å", "adatom's_Bader_charge_e": 0.56, "adatom's_Hirshfeld_moment_muB": 2.16, "cell's_moment_muB": 2.18, "change_in_the_work_function_eV": -0.22, "adatom's_rough_share_of_the_motion_along_the_path": 0.79, "atoms_around_the_adatom_A": "Co 0.00 0.00 0.00; Au 0.04 0.59 -2.37; Au 0.03 2.68 -0.28; Au -1.40 -1.83 -1.41; Au 1.45 -1.82 -1.40; Au -2.89 0.53 -1.95; Au 2.95 0.53 -1.95; Au -2.86 2.90 -0.33; Au 2.91 2.90 -0.33"}}, "clean_surface": {"work_function_eV": {"r²SCAN+rVV10": 5.18, "PBEsol": 5.22, "RPBE": 4.96}}, "free_atom": {"moment_muB": {"r²SCAN+rVV10": 3.0, "PBEsol": 3.0, "RPBE": 3.0}}, "run_times": ["r²SCAN+rVV10 relaxation of a bulk metal in the DFT code (1 atoms): 8 s on 8 vCPUs (AMD EPYC).", "r²SCAN+rVV10 relaxation of a clean slab (80 atoms): 955 s on 16 vCPUs (Intel Xeon).", "search for sites and paths on the learned potential PET-OMat-S v1.0.0 (81 atoms): 338 s on 8 vCPUs (AMD EPYC).", "r²SCAN+rVV10 single points that steer the search in the DFT code, 13 runs (81 atoms): 828 to 3,865 s each on 16 vCPUs (AMD EPYC, AMD EPYC 9755, Intel Xeon, Intel Xeon 6975P-C).", "search for sites and paths on the learned potential PET-OMat-S v1.0.0, corrected to the DFT points so far, 4 runs (81 atoms): 217 to 540 s each on 8 vCPUs (AMD EPYC).", "r²SCAN+rVV10 points that settle a minimum, and its search for lower states, in the DFT code, 5 runs (81 atoms): 934 to 1,653 s each on 16 vCPUs (AMD EPYC, Intel Xeon).", "r²SCAN+rVV10 points that settle a saddle, and its search for lower states, in the DFT code, 5 runs (81 atoms): 1,986 to 8,946 s each on 16 vCPUs (AMD EPYC, Intel Xeon).", "r²SCAN+rVV10 single point of a clean slab, with the search for lower states, in the DFT code (80 atoms): 823 s on 16 vCPUs (AMD EPYC).", "r²SCAN+rVV10 states of a free atom in the DFT code (1 atoms): 152 s on 8 vCPUs (AMD EPYC).", "r²SCAN+rVV10 single points for the adatom's vibrations in the DFT code, 6 runs (81 atoms): 2,854 to 7,976 s each on 16 vCPUs (AMD EPYC, Intel Xeon).", "PBEsol relaxation of a bulk metal in the DFT code (1 atoms): 7 s on 8 vCPUs (AMD EPYC).", "PBEsol relaxation of a clean slab, 2 runs (80 atoms): 139 to 552 s each on 16 vCPUs (Intel Xeon).", "PBEsol single point of a clean slab, with the search for lower states, in the DFT code (80 atoms): 407 s on 16 vCPUs (AMD EPYC).", "PBEsol states of a free atom in the DFT code (1 atoms): 26 s on 8 vCPUs (AMD EPYC).", "PBEsol points that settle a minimum, and its search for lower states, in the DFT code, 3 runs (81 atoms): 546 to 1,766 s each on 16 vCPUs (AMD EPYC, Intel Xeon).", "PBEsol points that settle a saddle, and its search for lower states, in the DFT code, 4 runs (81 atoms): 1,294 to 2,883 s each on 16 vCPUs (AMD EPYC, Intel Xeon).", "RPBE relaxation of a bulk metal in the DFT code (1 atoms): 7 s on 8 vCPUs (AMD EPYC).", "RPBE relaxation of a clean slab, 2 runs (80 atoms): 68 to 495 s each on 16 vCPUs (AMD EPYC, Intel Xeon).", "RPBE single point of a clean slab, with the search for lower states, in the DFT code (80 atoms): 672 s on 16 vCPUs (Intel Xeon).", "RPBE states of a free atom in the DFT code (1 atoms): 30 s on 8 vCPUs (AMD EPYC).", "RPBE points that settle a minimum, and its search for lower states, in the DFT code, 3 runs (81 atoms): 893 to 2,155 s each on 16 vCPUs (AMD EPYC, Intel Xeon).", "RPBE points that settle a saddle, and its search for lower states, in the DFT code, 4 runs (81 atoms): 1,645 to 2,616 s each on 16 vCPUs (AMD EPYC, Intel Xeon)."]}